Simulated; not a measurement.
{"formula": "NaGaCl4", "space_group": "P2_12_12_1", "property": "barrier to an ion's migration", "of": {"ion": "Na", "charge": 1, "mechanism": "vacancy", "path": "the easiest"}, "method": {"name": "r²SCAN+rVV10 in a supercell, on paths from nudged elastic bands in the learned potential PET-MAD", "program": "The DFT code, with UPET 0.3.1 and ASE 3.30 for the paths", "known_error": "For vacancies of singly charged cations in eleven crystals in our tests, plain r²SCAN missed measured barriers by 0.1 eV on average, and at worst by 0.3 eV."}, "notes": ["The barrier is the least energy, above the lowest form of one isolated vacancy, at which the hops that were found join into an endless path. The energy to make the vacancy, its binding to other defects, and zero-point motion are left out.", "The supercell has 48 atoms and repeats every 11.5 Å, with the crystal's lattice held. The vacancy is made by removing Na⁺, against a uniform background charge, so no polaron goes with it.", "The potential's own figures and the neighbours at the saddle come from structures that the learned potential PET-MAD relaxed and DFT didn't. The potential was trained on r²SCAN, and has no notion of charge.", "The search follows a limited number of forms and hops, and can miss a lower path.", "Fixed settings of the search for hops, unless a run says otherwise: BFGS relaxes the defect's forms to 0.015 eV/Å or for 150 steps, whichever comes first. Each hop is first relaxed halfway along, in up to 5 of the roomiest ways past the atoms in between. Only hops that may bear on a barrier, and a few more, get a band, by one of those ways. Another way gets one only if its middle lies below that band's top, so a lower way can be missed. A band starts with 5 to 9 images between its ends, and has springs of 1 eV/Å² and the improved tangent. FIRE moves it to 0.3 eV/Å or for 25 steps, and then, with its top image climbing and looser limits for the others, to 0.04 eV/Å or for 80 steps. A band that passes a resting place is split there. A top image that hasn't settled is then moved on its own, by BFGS. A hop is given up if its ends relax to other places, if over 0.12 eV/Å is left on its top image, or if an atom jumps over 2.2 Å between images. In a larger cell BFGS relaxes each form and saddle to 0.01 eV/Å or for 110 steps, with a saddle kept from moving along its unstable mode, or along its band if none is found. It counts as lost there if its fastest atom's distance to one of its 4 nearest neighbours changes by over 0.3 Å. Any band still running 120 minutes into the search is stopped, and so is any relaxation at 180 minutes.", "Fixed settings of the denser bands in PET-MAD: up to 12 hops that still have no saddle, and may decide the easiest path or the barrier that was asked for, get such bands from two starts, and keep the lower. Those have 7 to 35 images between their ends, whatever number the run has set, and springs of 5 eV/Å². FIRE moves them whole for up to 250 steps, and only then do their top images climb, by BFGS. They are given up 220 minutes into the search, and in this potential the search's other two limits on time are 180 minutes longer than usual.", "Fixed settings of DFT's correction of a hop: it takes up to 10 quasi-Newton steps, which start from the potential's force constants and move no atom over 0.2 Å. They end once the next is predicted to change the energy by under 0.02 eV, or 0.06 after the last that is allowed, and that change is added. A saddle whose first forces reach 0.15 eV/Å (rms) is also tested by a step off it, if any step is left.", "The remaining notes are on the crystal's structure and ground state.", "The gap of a halide in r²SCAN+rVV10 is typically 25 to 35% too narrow, by our tests."], "caution": "Some of these results are doubtful; see the notes after them.", "values": {"barrier_eV": 0.6, "path_crosses_the_crystal": "along c", "hops_calculated_in_DFT": [{"between": "two Na sites", "length_Å": 5.59, "saddle_above_the_lowest_form_eV": 0.6}, {"between": "two Na sites", "length_Å": 6.34, "saddle_above_the_lowest_form_eV": 0.72}], "neighbours_of_the_moving_ion": {"at_the_limiting_saddle": "3 Cl at 2.53 to 2.68 Å, 4 more Cl at 3.36 to 3.57 Å and 3 Ga at 3.61 to 4.17 Å", "nearest_other_atom_there": "Cl at 3.67 Å", "nearest_Cl_there_had_they_not_moved": "2.13 to 2.37 Å", "nearest_Cl_when_it_is_on_its_lattice_site": "7 at 2.77 to 3.21 Å"}, "by_the_learned_potential_alone": {"barrier_without_size_correction_eV": 0.54, "energies_along_the_limiting_hop_without_size_correction_eV": [0.0, 0.16, 0.37, 0.54, 0.42, 0.27, 0.21, 0.15, 0.12, 0.11, 0.01], "limiting_hop_bows_by_Å": 1.5}}, "structure": {"cell": {"a": 6.125, "b": 9.675, "c": 10.06}, "sites": [["Na", "4a", 0.0594, 0.0373, 0.3684], ["Ga", "4a", 0.0339, 0.7369, 0.7128], ["Cl", "4a", 0.1371, 0.5586, 0.5966], ["Cl", "4a", 0.1722, 0.7293, 0.913], ["Cl", "4a", 0.1751, 0.9246, 0.6245], ["Cl", "4a", 0.1769, 0.7568, 0.2844]], "relaxed_in": "r²SCAN+rVV10", "starting_structure": "a calculated one from the Materials Project"}, "ground_state": {"method": "r²SCAN+rVV10", "program": "dft", "energy_above_hull_meV_per_atom": 0, "magnetic_order": "none"}, "notes_on_the_results": {"notes": ["For the lowest vacancy, the limiting saddle and the other saddle, DFT's energy is that of a structure which the potential relaxed and DFT didn't, since DFT's forces on it were already small.", "The barrier isn't corrected for the strain between the defect and its periodic copies, which is often worth 0.1 eV. The potential's correction, from a cell of 288 atoms (20.1 Å), wasn't applied, since not every form and saddle could be followed into that cell.", "On the potential's vacancy and saddle, r²SCAN+rVV10 found forces of 0.05 eV/Å (rms), for which the change from relaxing, under 0.02 eV, was only estimated.", "Of 7 candidate hops, the potential has a finished band for each. With no correction for the cell's size, it has the limiting hop's top at 0.54 eV. The lowest hops that this calculation left to the potential are one of 5.77 Å, with its top at 0.64 eV; one of 5.44 Å, at 0.70 eV; one of 6.13 Å along a, at 0.74 eV by a path that bows 2.1 Å.", "By the potential alone, on structures that it relaxed and with its size corrections, joining hops into one network in the ac plane takes no more than its own easiest path. That path's saddle has no such correction, and can be 0.2 eV off, or more if it was lost in the larger cell by sliding towards a lower way.", "Joining hops into one network in all three directions takes 0.69 eV, by a calculation that rests partly on structures which only the potential relaxed.", "To the potential this lattice is squeezed, with a mean pressure of 0.6 GPa, which can shift its own values.", "In the supercell the potential has 0.54 eV for the saddle that limits its own easiest path, and on the same structures, with no atom moved, a second potential, PET-OMat, has 0.51 eV."]}, "run_times": {"this_property": ["The learned potential PET-MAD, relaxations and nudged elastic bands for a vacancy's hops, then single points of the smaller cell in PET-OMat (47 atoms, at least 7 paths, minima and saddles relaxed again with 287 atoms): 13 min on 16 vCPUs (AMD EPYC).", "The learned potential PET-MAD, finite-difference Hessian to precondition DFT's steps, 3 runs (47 atoms): 21 to 36 s each on 4 vCPUs, summing to 82 s.", "r²SCAN+rVV10 single point, 3 runs (47 atoms, 1 k-point, charged cell): 24 to 25 s each on 4 vCPUs (Intel Xeon), summing to 73 s.", "Together these used 3.7 vCPU-hours."]}}